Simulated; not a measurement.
{"formula": "C10H8N2S2", "space_group": "P2_1/c", "property": "orbital make-up of the electronic states", "method": {"name": "r²SCAN+rVV10, with Löwdin's projections of the states", "program": "our DFT code", "known_error": "In our tests on 61 crystals, our DFT code and VASP agreed within 0.05 eV on a centre and 1 point on a share nine times in ten, but another choice of orbitals often changes a share by 10 to 60% of itself, and typically moves a centre by 0.1 eV, or by 0.3 for an early metal's d and 0.7 for a metal's p."}, "notes": ["Our DFT code projects the states on free atoms' orbitals, made orthogonal by Löwdin's method, and our own script averages over energy, so counts and shares are approximate.", "A shell's centre is the mean energy of the middle 80% of its filled states, over all its element's atoms, and its marks are the means around their 10% and 90% points. Its count includes its share of the bonds, so a formally empty shell has one too.", "What a shell has below the lowest energy that is counted, as in the 2s bands of N, O and F, is left out, so its count can be short.", "Energies are from the valence-band top, and states are counted down to −12 eV. A shell may have gaps between its marks, so its centre is a mean and needn't be a level. Weight in a distant band can pull a mark far out, and the centre too.", "The shares of the highest filled and the lowest empty state are means over any states that are degenerate with them. Those within 0.3 eV can differ, since a flatter band nearby can outweigh that state.", "The rest of the states lies in shells that aren't named, such as most elements' outer s, or in no orbital, as between the atoms.", "The remaining notes are on the crystal's structure and ground state.", "In a crystal of molecules, the gap in r²SCAN+rVV10 was typically 35 to 45% narrower than by G₀W₀ in our tests."], "caution": "The crystal's structure or ground state is in some doubt; see the notes after the results.", "values": {"filled_shells": {"C 2p": {"electrons_per_atom": 2.7, "centre_eV": -5.28, "lower_mark_eV": -9.1, "upper_mark_eV": -1.4}, "H 1s": {"electrons_per_atom": 0.6, "centre_eV": -5.57, "lower_mark_eV": -8.8, "upper_mark_eV": -3.6}, "N 2p": {"electrons_per_atom": 3.6, "centre_eV": -3.9, "lower_mark_eV": -9.2, "upper_mark_eV": -1.4}, "S 3p": {"electrons_per_atom": 3.9, "centre_eV": -3.62, "lower_mark_eV": -7.8, "upper_mark_eV": -1.0}}, "shares_within_0.3_eV_of_the_valence_band_top_percent": {"C 2p": 56, "S 3p": 29, "N 2p": 13, "H 1s": 1, "the rest": 1}, "shares_within_0.3_eV_of_the_conduction_band_bottom_percent": {"C 2p": 72, "N 2p": 9, "S 3p": 8, "H 1s": 6, "the rest": 4}, "shares_of_the_highest_filled_state_percent": {"C 2p": 57, "S 3p": 32, "N 2p": 10, "H 1s": 1, "the rest": 1}, "shares_of_the_lowest_empty_state_percent": {"C 2p": 71, "S 3p": 10, "N 2p": 9, "H 1s": 5, "the rest": 5}}, "structure": {"cell": {"a": 8.197, "b": 6.491, "c": 9.353, "beta": 112.56}, "sites": [["C", "4e", 0.0345, 0.2073, 0.4641], ["C", "4e", 0.0864, 0.6674, 0.9676], ["C", "4e", 0.1182, 0.0382, 0.4324], ["C", "4e", 0.2865, 0.7354, 0.8688], ["C", "4e", 0.4088, 0.6455, 0.3172], ["H", "4e", 0.0616, 0.1365, 0.9383], ["H", "4e", 0.36, 0.488, 0.2904], ["H", "4e", 0.4186, 0.7145, 0.2146], ["H", "4e", 0.4581, 0.1405, 0.0921], ["N", "4e", 0.1845, 0.6843, 0.4307], ["S", "4e", 0.2721, 0.0335, 0.3474]], "relaxed_in": "r²SCAN+rVV10", "starting_structure": "a measured one from the Crystallography Open Database"}, "ground_state": {"method": "r²SCAN+rVV10", "program": "our DFT code", "energy_above_hull_meV_per_atom": 184, "magnetic_order": "none"}, "notes_on_the_results": {"notes": ["The remaining notes are on the crystal's structure and ground state.", "Its cell's c ends 7% shorter than in the measured structure from which it began. The calculation leaves out thermal and zero-point expansion."]}, "run_times": {"this_property": ["Our DFT code, r²SCAN+rVV10 single point with density of states (44 atoms, 48 k-points, 504-point k-mesh for the density of states): 90 s on 16 vCPUs (Intel Xeon)."]}}